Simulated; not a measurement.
{"property": "adsorption energy", "adsorbate": "Cr(CO)6", "adsorbate_name": "hexacarbonylchromium", "adsorbate_formula": "C6CrO6", "surface": "amorphous SiO₂ with 4.1 OH per nm²", "series": ["Adsorption of the metal carbonyls on amorphous SiO₂ with 4.1 OH per nm², changing the metal", "Adsorption of Cr(CO)6 on hydroxylated amorphous oxides, changing the oxide", "Adsorption of Cr(CO)6 on hydroxylated SiO₂, changing its form and face", "Adsorption of Cr(CO)6 on the metals, nitrides and oxides that meet in selective deposition, changing the surface"], "definition": "The energy of the slab with one adsorbate, less those of the relaxed clean slab and the free adsorbate, so that a negative one means binding. It has no zero-point, thermal or spin–orbit term.", "method": "Plane-wave PAW DFT, with a dipole correction and Gaussian smearing of 0.01 eV, extrapolated to none. r²SCAN+rVV10 relaxed the slabs at a cutoff of 570 eV with the Γ point. rev-vdW-DF2, RPBE-D3, HSE06-D3 and ωB97M-V are self-consistent single points on those structures, at 510 eV (570 for ωB97M-V). D3 is the dftd3 library's, with zero damping for RPBE and Becke–Johnson damping for HSE06. The free adsorbate is in a box, at Γ, relaxed from a conformer that the learned potential OrbMol chose. The DFT code's cutoffs are the middle of a smooth edge, and its single points have its search for lower electronic states. The slab's runs have no spin, and that with the adsorbate was tested for a magnetic state.", "slab": "The slab was cut from a glass that the learned potential PET-MAD-S 1.6 quenched from the melt, and that r²SCAN+rVV10 relaxed to zero stress. Its lower part is held, and the cut bonds there are capped with H or OH. That potential chose which silanols to condense, and annealed the top, and r²SCAN+rVV10 then chose among several forms. Its cell has 60 O, 29 Si and 12 H, and one adsorbate on one side, which is 0.69 per nm².", "search": "The learned potential PET-MAD with D3 and another learned potential proposed poses from 240 starts and 52 further moves. DFT took a few steps in 10 trials, and went on to relax 5. The search was for the whole molecule, and didn't look for its reactions, whose products may lie much lower. Starts were put in contact, so a barrier may lie between the gas and a structure here.", "known_errors": "Against 14 measured energies of small molecules on hydroxylated silica, r²SCAN+rVV10 failed our check. It missed them by 0.51 eV on average (95% of their mean), mostly binding too strongly, and changes between like cases by 0.30 eV (326%). The other methods' errors in the energies were 83% in rev-vdW-DF2, 78% in RPBE-D3, 101% in HSE06-D3 and 93% in ωB97M-V. All but one of those cases set a powder against the best site of a small patch of glass, which has deep hollows and strained Si. They leave out additions across a Si–O bond, by a rule made after the first results. On quartz, the one crystal, r²SCAN+rVV10's error was 5%. None of those adsorbates had Cr. In 76 adsorptions of molecules on silicon and, less often, its oxide and nitride, mostly weak ones, the mean differences from our values corrected to CCSD(T) were 8% (0.05 eV) for r²SCAN+rVV10, 10% for rev-vdW-DF2, 12% for ωB97M-V, 15% for RPBE-D3 and 17% for HSE06-D3. In 70 random cases, two searches that were at least as thorough as this one differed by over 0.05 eV in five (by up to 1.2 eV, or about 50%), and in a sixth only one of them found a minimum with the molecule whole. So a lower structure is missed in a few per cent or more. In 25 cases, 1.3 to 2 times the area moved the energy by 0.02 eV on average (1%), and 0.19 at most. In 27 cases on nine crystalline faces, a slab half as thick again moved it by 0.01 eV on average (1%) and 0.08 at most, but on rutile TiO₂(110) the thickness moved it by up to 0.3 eV (12%). ", "notes": ["This is one patch of 1.5 nm² of one glass, whose sites differ from each other and from other patches'. It has strained small rings, and hollows about 5 Å deep.", "The energies here count from a higher, metastable form."], "adsorption_energy_eV": {"r²SCAN+rVV10": -0.74, "rev-vdW-DF2": -0.62, "RPBE-D3": -0.68, "HSE06-D3": -0.83, "ωB97M-V": -0.75}, "agreement": "The 5 functionals agree on the sign. They span 0.21 eV, or 28% of r²SCAN+rVV10's value.", "log10_of_the_desorption_rate_per_s": {"about": "Only an estimate, which takes the binding energy for the barrier. Its prefactor of 1e16 per second is assumed, and could be off by two or three powers of ten. Each 0.1 eV of error in the energy is about another, and r²SCAN+rVV10 mostly binds too strongly, so the true rate is probably higher, and may lie outside the range. A reaction may come first.", "150 °C": {"r²SCAN+rVV10": 7, "range_over_the_functionals": [6, 9]}, "300 °C": {"r²SCAN+rVV10": 9, "range_over_the_functionals": [9, 11]}}, "in_r²SCAN+rVV10": {"geometry": {"about": "A bond here is a distance within 0.4 Å of the sum of two covalent radii, or 0.3 Å with H.", "binding": "No atom of it is within bonding distance of the surface. It accepts 1 hydrogen bond.", "hydrogen_bonds_ang": [{"surface O–H···O": 1.88}], "height_of_its_lowest_O_over_the_outermost_O_ang": -2.08, "its_most_changed_bonds_free_and_adsorbed_ang": {"Cr–C": [[1.895, 1.861], [1.895, 1.913], [1.895, 1.907], [1.895, 1.904]], "C–O": [[1.142, 1.153], [1.142, 1.138], [1.142, 1.139], [1.142, 1.143]]}, "largest_move_in_the_slab_but_for_H_ang": {"O": 0.08}, "shortest_distance_to_its_periodic_images_ang": 6.22}, "parts_of_the_energy_eV": {"straining_the_slab": 0.03, "straining_the_adsorbate": 0.04, "between_its_periodic_images_without_the_slab": 0.0, "joining_the_two_in_those_shapes": -0.81}, "rVV10's_term_within_the_whole_eV": -0.47, "bader_charges_e": {"net_on_the_adsorbate's_atoms": -0.01, "at_its_closest_bonds_before_and_after": {"surface H (which had bonds to 1 O)": [0.62, 0.65], "adsorbate O (which had bonds to 1 C)": [-1.18, -1.22]}}, "dipole_of_the_free_adsorbate_debye": 0.0, "shift_of_the_vacuum_level_on_adsorption_eV": 0.01, "other_relaxed_structures": [{"binding": "No atom of it is within bonding distance of the surface, and it has no ordinary hydrogen bond.", "energy_from_the_same_zero_eV": -0.47}], "structure": {"about": "In Å, from the slab's nearest atom, with z along the outward normal.", "cell_ang": [[12.048, 0.0, 0.0], [-0.184, 12.041, 0.0], [0.0, 0.0, 32.0]], "adsorbate": ["Cr 4.26 -0.08 1.05", "C 3.85 1.76 0.97", "O 3.59 2.87 0.95", "C 3.45 -0.13 2.76", "O 2.94 -0.15 3.79", "C 4.66 -1.94 1.23", "O 4.82 -3.05 1.40", "C 5.95 0.33 1.85", "O 6.94 0.57 2.36", "C 2.64 -0.57 0.28", "O 1.64 -0.90 -0.20", "C 5.00 0.07 -0.69", "O 5.39 0.21 -1.76"], "nearest_atoms_of_the_slab": ["H 0.00 0.00 0.00", "O -0.70 0.67 0.01", "H 7.91 -1.00 0.19", "O 2.54 4.85 -0.98", "O 6.53 -3.97 -0.90", "O 7.43 -1.94 -2.33", "O 7.60 -1.93 0.32", "O 1.98 -0.10 -3.20", "O 8.66 0.40 -0.26", "O 8.23 1.37 -2.69", "O 2.25 2.48 -2.09", "Si 1.45 3.77 -1.47", "O 7.36 2.65 -0.47", "O 4.42 2.35 -4.27", "O 0.42 3.09 -0.42", "H 9.58 0.26 0.06", "Si 8.52 1.76 -1.13", "O -0.48 -3.75 -0.10", "O -0.05 1.46 -2.48", "Si -0.59 1.94 -1.00", "Si 1.46 1.44 -3.09", "O 6.69 3.32 -3.36", "Si 7.69 -2.85 -0.98", "O 5.04 -6.05 -0.91"]}}, "orbital_levels_from_the_vacuum_eV": {"about": "A thin slab's edges differ from a thick crystal's, and may be those of either face. An empty level within 1.2 eV of the vacuum is left out.", "r²SCAN+rVV10": {"clean_slab_over_the_whole_zone": {"highest_filled": -8.15, "lowest_empty": -1.94}, "free_adsorbate": {"highest_filled": -6.6, "lowest_empty": -2.26}, "with_the_adsorbate_on_the_mesh": {"highest_filled": -6.51, "lowest_empty": -2.34, "shares_of_those_on_the_adsorbate": [0.99, 0.98]}}, "HSE06": {"clean_slab_over_the_whole_zone": {"highest_filled": -9.09, "lowest_empty": -1.75}, "free_adsorbate": {"highest_filled": -7.08, "lowest_empty": -1.84}, "with_the_adsorbate_on_the_mesh": {"highest_filled": -6.97, "lowest_empty": -1.88, "shares_of_those_on_the_adsorbate": [0.99, 0.98]}}}, "runs_below": "They are those on the slab with its adsorbate, and any that ran out of memory. The references' had like inputs, and are left out with their warnings. The first steps were stopped after six on purpose, which the DFT code can call a failure.", "run_times": ["relaxations with a learned potential, and not DFT (114 atoms): 67 s on one shared H100.", "search for poses with the learned potential PET-MAD-S 1.6.0 and D3 (114 atoms): 1,338 s on 16 vCPUs (AMD EPYC).", "r²SCAN+rVV10 first steps from several poses in the DFT code, 3 runs (114 atoms): 129 to 333 s each on 8 vCPUs (AMD EPYC).", "r²SCAN+rVV10 relaxation, 5 runs (114 atoms): 40 to 391 s each on 8 vCPUs (AMD EPYC).", "r²SCAN+rVV10 single point, 3 runs (114 atoms): 191 to 266 s each on 8 vCPUs (AMD EPYC).", "rev-vdW-DF2 and RPBE single points (114 atoms): 31 s on 8 vCPUs (AMD EPYC).", "HSE06 single point (114 atoms): 12 s on one H200.", "ωB97M-V single point (114 atoms): 26 s on one H200."]}